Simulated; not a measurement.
{"formula": "BaMoO4", "space_group": "P2_1/m", "property": "relaxed structure and formation energy", "method": {"name": "r²SCAN", "program": "dft", "known_error": "On oxides and halides in our tests, it missed measured formation enthalpies by 0.07 eV per atom and volumes by 1% on average. Its competing phases and elements may have used any of our builds. Put on one zero, their energies agreed within 0.13 meV per atom in nine of ten, but about one magnetic run in fifty ended in another state."}, "notes": ["A learned potential took the relaxation's first steps, and DFT finished it. No distortion of lower symmetry was looked for, except any that an order of spins or orbitals brings, so the crystal may be unstable against one.", "The hull is built from a list of measured and predicted phases of these elements, in the same method. Most of those were relaxed by a learned potential and then loosely by DFT, which in a few left the potential's cell as it was.", "In our tests the cohesive energies of 22 transition metals missed by 0.4 eV per atom on average, and a compound carries its elements' errors in proportion.", "A label such as O1 counts that element's sites, in the structure's order.", "The formation energy is relative to bcc Ba, bcc Mo and O₂ molecules.", "In a wide-gap oxide of Ti, V, Nb, Ta, Mo or W, the gap in r²SCAN is typically 0 to 15% below the measured edge of absorption, by our tests."], "structure": {"cell": {"a": 4.746, "b": 5.871, "c": 7.492, "beta": 98.77}, "sites": [["Ba", "2e", 0.1579, 0.25, 0.3157], ["Mo", "2e", 0.4341, 0.25, 0.789], ["O", "2e", 0.3615, 0.25, 0.012], ["O", "2e", 0.8044, 0.25, 0.7893], ["O", "4f", 0.3055, 0.0088, 0.6559]], "relaxed_in": "r²SCAN", "before_relaxation": {"source": "a calculated one from the Alexandria database", "space_group": "P2_1/m", "cell": {"a": 4.809, "b": 5.997, "c": 7.709, "beta": 96.23}, "sites": [["Ba", "2e", 0.1742, 0.25, 0.3218], ["Mo", "2e", 0.4138, 0.25, 0.7869], ["O", "2e", 0.3333, 0.25, 0.0074], ["O", "2e", 0.7835, 0.25, 0.7815], ["O", "4f", 0.2928, 0.0076, 0.6582]]}}, "values": {"formation_energy_eV_per_atom": -2.706, "energy_above_hull_meV_per_atom": 55, "cohesive_energy_eV_per_atom": 5.88, "band_gap_eV": 4.5, "gap_is_direct": false, "least_direct_gap_eV": 4.52, "density_g_per_cm3": 4.79, "volume_Å3_per_atom": 17.19, "magnetic_order": "none", "dimensions_of_bonding": 3, "is_polar": false, "nearest_neighbours_Å": {"Mo–O": 1.76, "Ba–O": 2.6}, "neighbours": {"Ba": "9 O at 2.60 to 3.05 Å", "Mo": "4 O (2 at 1.76 and 2 at 1.79 Å) [MoO₄ tetrahedron, angles 105 to 116°]", "O1": "1 Mo at 1.76 Å and 1 Ba at 2.60 Å", "O2": "1 Mo at 1.76 Å and 2 Ba at 3.05 Å", "O3": "1 Mo at 1.79 Å and 3 Ba (1 at 2.71, 1 at 2.91 and 1 at 2.94 Å)"}, "shortest_distances_of_other_pairs_Å": {"Ba–Mo": 3.59}, "lowest_mixture_of_other_formulas": [{"formula": "Ba3Mo2O9", "space_group": "R-3c", "share_of_atoms": 0.667, "formation_energy_eV_per_atom": -2.788, "structure_is_by_analogy": true}, {"formula": "BaMo3O10", "space_group": "P2_1/c", "share_of_atoms": 0.333, "formation_energy_eV_per_atom": -2.359, "structure_is_from": "the Materials Project"}], "energy_above_that_mixture_meV_per_atom": -61}, "measured": ["Measured on BaMoO4 (I41/a): density 4.975 g/cm³ (298 K).", "Measured on BaMoO4 (scheelite, I41/a): density 4.975 g/cm³.", "Measured on BaMoO4 (I41/a): formation enthalpy -1548 kJ/mol, or -2.674 eV/atom.", "Measured on BaMoO4 (scheelite, tetragonal, I41/a): formation enthalpy -1550 kJ/mol, or -2.67 eV/atom (powder, 298.15 K, solution calorimetry).", "Measured on BaMoO4 (I41/a): formation enthalpy -373.8 kcal/mol, or -2.702 eV/atom (298 K).", "Measured on BaMoO4 (scheelite, I41/a): optical gap 4.5 eV (powder, ball-milled 5 h at 500 rpm, crystallite size 24 nm, UV-Vis absorption).", "Measured on BaMoO4 (scheelite, I41/a): optical gap 4.47 eV (powder, ball-milled 30 min at 850 rpm, crystallite size 27 nm, UV-Vis absorption).", "Measured on BaMoO4 (scheelite, I41/a): optical gap 4.3 eV (powder, solid-state synthesis at 900 C, crystallite size 154 nm, UV-Vis absorption).", "Measured on BaMoO4 (I41/a): volume 16.67 Å³/atom (298 K, diffraction)."], "notes_on_the_results": {"notes": ["Through its 9 O, Ba shares edges with 6 Ba and 3 Mo, and corners with 2 Ba and 3 Mo. Through its 4 O, Mo shares edges with 3 Ba, and corners with 3 Ba.", "The crystal lies 55 meV per atom above another structure of this formula, a measured one (COD 2300459) in space group I4_1/a. That structure has a formation energy of −2.761 eV per atom and 16.8 Å³ per atom, and is listed with 12 atoms in its primitive cell. On its own mesh of k-points, that structure's gap is 4.5 eV in r²SCAN.", "No moments survive from a start with parallel spins.", "The band gap is indirect, from a point near k = (0.5, 0.23, −0.5) to a point near k = (0.39, 0, 0.22). The least direct gap lies at a point near k = (0.5, 0.46, −0.48). Here k is in the reciprocal axes of the conventional cell."]}, "run_times": {"relaxation_and_ground_state": ["The learned potential PET-MAD, first guess at the structure, which DFT may not use (12 atoms): 14 s on 4 vCPUs (AMD EPYC).", "r²SCAN single point, 2 runs (12 atoms): 12 s (40 k-points, spin-polarised) and 20 s (200 k-points) on 4 vCPUs (AMD EPYC).", "r²SCAN relaxation (12 atoms, 40 k-points, 6 steps): 18 s on 4 vCPUs (AMD EPYC).", "r²SCAN single point with band energies, 2 runs (12 atoms, 40 k-points): 7 s (bands at 85 k-points) and 14 s (bands at 121 k-points) on 16 vCPUs (AMD EPYC).", "r²SCAN single point with band energies (12 atoms, 40 k-points, bands at 39 k-points): 10 s on 4 vCPUs (AMD EPYC).", "Together these used 11 vCPU-minutes."]}}